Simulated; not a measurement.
{"formula": "BaSn2F6", "space_group": "C2/c", "property": "Seebeck coefficient against doping and temperature", "of": {"carriers": "electrons"}, "method": {"name": "Boltzmann equation at a constant relaxation time, on r²SCAN's bands with spin–orbit coupling", "program": "The DFT code and BoltzTraP2 26.3.1", "known_error": "In our only tests with gaps over 1 eV in r²SCAN, on three oxides and TiCoSb, whose gaps reach 2.2 eV, it fell short of all 14 measured coefficients, typically by a third."}, "notes": ["BoltzTraP2 interpolated the bands from 265 k-points that symmetry leaves distinct, and misses further points near the edges by about 2 meV.", "Each mass is that of one parabolic band with as many electrons and the same conductivity or Seebeck coefficient.", "The values without an axis are for grains of all orientations side by side. In so low a symmetry the axes are the conductivity's principal ones, which are found anew at each doping and temperature.", "While one sign of carrier conducts, the coefficient depends on how the relaxation time changes with energy, and not on its length. The second set of values has scattering in proportion to the density of states, which in doped crystals missed measurements by more, nearly always falling short, and sometimes had the wrong sign.", "The highest power factor is sought among the dopings of 10¹⁷ to 10²¹ per cm³ that give the coefficient the carriers' own sign, and leave the Fermi level within 0.5 eV of the gap.", "Doping only moves the Fermi level in the static crystal's bands, which is crude at 10²¹ per cm³. Phonon drag and polarons are left out, and whether the crystal can be so doped or so heated isn't calculated.", "The remaining notes are on the crystal's structure and ground state.", "The gap of a halide in r²SCAN is typically 25 to 35% too narrow, by our tests."], "structure": {"cell": {"a": 11.934, "b": 8.185, "c": 8.412, "beta": 126.37}, "sites": [["Ba", "4e", 0, 0.1396, 0.25], ["Sn", "8f", 0.1615, 0.4064, 0.7434], ["F", "8f", 0.0866, 0.3648, 0.1184], ["F", "8f", 0.14, 0.0066, 0.6082], ["F", "8f", 0.1941, 0.3821, 0.5268]], "relaxed_in": "r²SCAN", "starting_structure": "a calculated one from the Alexandria database"}, "values": {"net_doping_per_cm3": [1e+18, 1e+19, 1e+20, 1e+21], "seebeck_coefficient_microvolt_per_K": {"300 K": [-647, -449, -256, -85], "600 K": [-720, -521, -324, -131], "900 K": [-752, -554, -355, -158]}, "seebeck_coefficient_with_scattering_by_density_of_states_microvolt_per_K": {"300 K": [-586, -389, -202, -67], "600 K": [-686, -488, -293, -118], "900 K": [-732, -534, -337, -147]}, "seebeck_coefficient_by_axis_microvolt_per_K": {"best conducting": {"300 K": [-646, -448, -254, -81], "600 K": [-714, -516, -318, -123], "900 K": [-744, -545, -347, -147]}, "second": {"300 K": [-652, -454, -260, -87], "600 K": [-721, -522, -325, -130], "900 K": [-752, -553, -355, -156]}, "third": {"300 K": [-642, -445, -253, -91], "600 K": [-731, -533, -336, -151], "900 K": [-771, -573, -375, -180]}}, "conductivity_over_relaxation_time_1e18_per_ohm_m_s": {"300 K": [0.022, 0.22, 2.1, 18], "600 K": [0.018, 0.18, 1.7, 15], "900 K": [0.015, 0.15, 1.5, 13]}, "conductivity_over_relaxation_time_by_axis_1e18_per_ohm_m_s": {"best conducting": {"300 K": [0.03, 0.3, 2.9, 24], "600 K": [0.024, 0.24, 2.3, 20], "900 K": [0.019, 0.19, 1.9, 17]}, "second": {"300 K": [0.024, 0.24, 2.3, 20], "600 K": [0.02, 0.2, 2.0, 17], "900 K": [0.017, 0.17, 1.7, 15]}, "third": {"300 K": [0.012, 0.12, 1.1, 9.1], "600 K": [0.0097, 0.096, 0.95, 8.8], "900 K": [0.0088, 0.088, 0.88, 8.3]}}, "fermi_level_above_the_conduction_band_bottom_eV": {"300 K": [-0.13, -0.07, -0.01, 0.09], "600 K": [-0.32, -0.2, -0.08, 0.07], "900 K": [-0.53, -0.35, -0.17, 0.04]}, "conductivity_mass_in_electron_masses": {"300 K": [1.3, 1.3, 1.3, 1.6], "600 K": [1.6, 1.6, 1.6, 1.8], "900 K": [1.9, 1.9, 1.9, 2.1]}, "seebeck_mass_in_electron_masses": {"300 K": [3.3, 3.3, 3.3, 3.0], "600 K": [2.9, 2.9, 2.9, 2.5], "900 K": [2.5, 2.5, 2.4, 2.2]}, "highest_power_factor_over_relaxation_time_1e10_W_per_m_K2_s": {"300 K": 18, "600 K": 29, "900 K": 34}, "doping_at_that_power_factor_per_cm3": {"300 K": 3e+20, "600 K": 5e+20, "900 K": 7e+20}, "seebeck_coefficient_at_that_power_factor_microvolt_per_K": {"300 K": -160, "600 K": -181, "900 K": -187}, "gap_of_these_bands_eV": 4.24}, "ground_state": {"method": "r²SCAN", "program": "dft", "energy_above_hull_meV_per_atom": 0, "magnetic_order": "none"}, "notes_on_the_results": {"notes": ["The bands have a gap of 4.24 eV, against a gap of 4.26 eV without spin–orbit coupling.", "Within 0.3 eV of their bottom, the conduction bands have minima at a point near k = (0.03, 0.63, 0.27) (4 valleys). Here k is in the reciprocal axes of the conventional cell. Valleys with a barrier of under 15 meV between them count as one."]}, "run_times": {"this_property": ["r²SCAN+SOC single point with band energies, 4 runs (18 atoms, 36 k-points): from 23 s (bands at 19 k-points) to 61 s (bands at 123 k-points) on 16 vCPUs (AMD EPYC), summing to 2.8 min.", "BoltzTraP2, band interpolation and Boltzmann transport (18 atoms, 9 bands, 265 irreducible k-points): 5 s on 4 vCPUs (Intel Xeon).", "BoltzTraP2, band interpolation and search for valleys (18 atoms, 9 bands, 265 irreducible k-points): 3 s on 4 vCPUs (Intel Xeon).", "Together these used 46 vCPU-minutes."]}}